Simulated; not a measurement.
{"formula": "Co4Ir3", "space_group": "I4/mmm", "property": "Mössbauer parameters", "of": {"nucleus": "193Ir"}, "method": {"name": "r²SCAN", "program": "dft", "known_error": "These runs use the DFT code's usual PAW data, as the ground state did."}, "notes": ["The hyperfine field rests on the calculated magnetic order, leaves out its orbital and dipolar parts, which can be as large, and isn't given as a value. It has hardly been tested at this nucleus, and may be several times off.", "Spin–orbit coupling is left out, which can move the gradients at and beside Ir. In our tests it moved some heavy elements' by next to nothing, and Bi's in Bi₂Se₃ by over half.", "The gradients are those of the magnetic state, whose order, uneven filling of the orbitals or slight distortion can give a site a gradient or an asymmetry that the structure's symmetry forbids.", "The remaining notes are on the crystal's structure and ground state.", "r²SCAN puts the magnetic metals Cr, Fe and Co too low in energy beside many of their compounds, so one that has been made can seem unstable, most of all where that element is among its competing phases.", "The magnetic orders were compared without spin–orbit coupling, which is strong on Ir, and can change which is lowest.", "r²SCAN can give a metal moments that are too large, or that the real one lacks, and can choose the wrong order."], "caution": "Some of these results are doubtful; see the notes after them.", "values": {"sites": {"Ir1": {"isomer_shift_mm_per_s": 0.23, "quadrupole_splitting_mm_per_s": 1.42, "Vzz_1e21_V_per_m2": 9.23, "asymmetry": 0, "Vzz_axis": "along c", "contact_hyperfine_field_T": null}, "Ir2": {"isomer_shift_mm_per_s": 0.11, "quadrupole_splitting_mm_per_s": 0.47, "Vzz_1e21_V_per_m2": 3.03, "asymmetry": 0, "Vzz_axis": "along c", "contact_hyperfine_field_T": null}}, "mean_isomer_shift_mm_per_s": 0.15}, "structure": {"cell": {"a": 2.758, "c": 23.061}, "sites": [["Co", "4e", 0, 0, 0.1347], ["Co", "4e", 0, 0, 0.4264], ["Ir", "2a", 0, 0, 0], ["Ir", "4e", 0, 0, 0.2909]], "relaxed_in": "r²SCAN", "starting_structure": "a calculated one from the Alexandria database"}, "ground_state": {"method": "r²SCAN", "program": "dft", "energy_above_hull_meV_per_atom": 57, "magnetic_order": "antiferromagnetic"}, "notes_on_the_results": {"notes": ["The parameters are for atoms at rest. Velocities are for the γ ray of 73 keV. The splitting has the sign of eQVzz, for the ground level's tabulated quadrupole moment Q of +751 mb (Stone, IAEA, INDC(NDS)-0833, 2021). A site's number counts its element's sites in the structure's order.", "At Ir1 the calculation gives a contact hyperfine field of size 67.2 T.", "At Ir2, a coarser mesh of k-points changes the quadrupole splitting by 0.04 mm/s.", "At Ir2 the calculation gives a contact hyperfine field of size 23.7 T.", "By Löwdin's projections in the DFT code, Ir1's d orbitals hold 8.06 electrons, and dxy + dx²−y² − (dxz + dyz)/2 − dz² is −0.05, with z along the axis of Vzz; Ir2's d orbitals hold 7.95 electrons, and dxy + dx²−y² − (dxz + dyz)/2 − dz² is −0.04, with z along the axis of Vzz. These counts move charge from anions to cations, so they compare only between sites with like neighbours, and to about 0.03 electron. A positive imbalance makes Vzz more positive, but uneven p orbitals, which aren't counted, often outweigh it.", "The isomer shift is against Ir metal, from the density at the nucleus by a straight line that is fitted to the measured shifts of 7 sites. So few sites make the known error itself unsure, and five of them are complex ions, which we calculated in salts of our own choice."]}, "run_times": {"this_property": ["r²SCAN single point with electric field gradients (14 atoms, 1,024 k-points, spin-polarised): 28 s on 16 vCPUs (Intel Xeon).", "r²SCAN single point with electric field gradients on a coarser k-mesh as a check (14 atoms, 676 k-points, spin-polarised): 2.5 min on 4 vCPUs (Intel Xeon).", "r²SCAN single point (14 atoms, 800 k-points, spin-polarised): 67 s on 16 vCPUs (AMD EPYC).", "Together these used 35 vCPU-minutes."]}}